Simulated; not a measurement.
{"series": "The residual resistivity of silicides with F on sites of Si, about 12 for each 100 of all the crystal's sites", "what_changes": "the host", "about": "These values are gathered from the members' own records, and the series may have further members that aren't given here. A pair of members is compared in the methods that have both. The methods disagree on it if two put it in opposite orders, each by more than any stated margin, and it's otherwise too close to tell if one is within that margin. Signs are counted likewise. A percentage is null where the mean size is within the margin. Agreement between methods doesn't show that they're right.", "quantities": [{"quantity": "the residual resistivity, in µΩ·cm", "methods_and_checks": ["The Kubo–Greenwood formula on plane-wave DFT in VASP, with our own extrapolation from an added scattering rate η to none, in three random supercells of about 200 sites, with their atoms at rest after relaxations by a learned potential and then PBEsol. The cells' scatter leaves a value unsure by several per cent or more, in all the methods alike, so close members' order is unsure. We didn't calculate whether a crystal would hold so much disorder. We compared about 680 of our results with about 3 defects for each 100 sites, in PBEsol, with the dilute limit by another method and program, which they needn't match exactly. In hosts with ample carriers, about 530 defects with no spin gave a median of 0.99 times that limit, with four fifths between 0.78 and 1.22 times, and all between 0.3 and 2.5. Another 70 weak scatterers, whose limit is under 5 µΩ·cm, gave 0.8 to 2.3 times, and 34 that were run with spin 0.2 to 1.9. In semimetals and other hosts with few carriers, 46 gave 0.1 to 3.3 times. That leaves out the cases that we call unresolved and ten whose guests lay in another place, and no larger amount was compared. The functionals share these errors, so their spread is no bound on them. This method narrowly passed its lab check on crystals. r²SCAN (or PBEsol, for three with moments) was off by a factor of 1.32 on average, where our limit for passing is 1.35, against the measured residual resistivities of 21 crystals with 2 to 26% of vacancies or solutes. It gave 0.6 to 1.3 times the measured value, but 3.5 times for one nitride whose perfect crystal is unstable. It put in the right order all ten pairs that differ only in amount, and whose measured values differ by over 20%. None had interstitials or exchanged atoms, and none was of NiAl, TiN, Ru, Mo, Rh or Ir."], "members": [{"member": "NiSi (MnP type), with 12.0 for each 100 of all its sites, which is 24% of its Si sites", "note": "In the relaxation up to 12% of a cell's atoms on sites moved by over 0.6 Å, so the lattice has partly rebuilt itself, and the name says only how it began. A cell changed its shape by 7%, which a film's surroundings might not allow. A relaxation stopped early, with forces of up to 0.24 eV/Å and pressures of up to 0.3 GPa.", "r²SCAN": 217.0, "PBEsol": 201.0, "LDA": 198.0}, {"member": "NiSi2 (fluorite), with 12.1 for each 100 of all its sites, which is 18% of its Si sites", "note": "In the relaxation up to 16% of a cell's atoms on sites moved by over 0.6 Å, so the lattice has partly rebuilt itself, and the name says only how it began. A relaxation stopped early, with forces of up to 0.64 eV/Å and pressures of up to 0.3 GPa.", "r²SCAN": 209.0, "PBEsol": 192.0, "LDA": 188.0}, {"member": "TiSi2 (C54), with 11.9 for each 100 of all its sites, which is 18% of its Si sites", "note": "In the relaxation up to 12% of a cell's atoms on sites moved by over 0.6 Å, so the lattice has partly rebuilt itself, and the name says only how it began.", "r²SCAN": 188.0, "PBEsol": 182.0, "LDA": 182.0}], "agreement": {"margin": 2.0, "all methods": {"on_each_member's_sign": {"agree": 3, "disagree": 0}, "on_each_pair's_order": {"agree": 3, "disagree": 0}}, "PBEsol against r²SCAN": {"on_each_member's_sign": {"agree": 3, "disagree": 0}, "on_each_pair's_order": {"agree": 3, "disagree": 0}, "mean_difference": -13.0, "mean_absolute_difference_as_percent_of_the_mean_size": 6.4, "mean_absolute_difference_in_changes_between_members_as_percent_of_their_mean_size": 37.9}, "LDA against r²SCAN": {"on_each_member's_sign": {"agree": 3, "disagree": 0}, "on_each_pair's_order": {"agree": 3, "disagree": 0}, "mean_difference": -15.3, "mean_absolute_difference_as_percent_of_the_mean_size": 7.5, "mean_absolute_difference_in_changes_between_members_as_percent_of_their_mean_size": 51.7}}}]}